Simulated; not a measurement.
{"formula": "Ca2ScRh5Si2", "space_group": "P4/mbm", "property": "optical response and colour of a metal", "method": {"name": "r²SCAN", "program": "dft", "known_error": "In our tests on 21 metals, its reflectance near 633 nm missed the measured one by 4 percentage points in the median, but by 19 to 28 in copper, TiN and AuAl₂, and in an earlier test by 38 in VN."}, "notes": ["The spectrum is that of independent particles, without local fields or spin–orbit coupling. The free electrons' damping isn't calculated, but taken as 0.1 eV. The transitions between bands are smeared by 0.1 eV, and their lifetimes, which would smooth peaks and dips, are left out.", "A reflectance is a flat surface's at normal incidence, and the colour is that of its mirror reflection in daylight. They and ε are means over polarisations. The film is free-standing and has that mean ε, and the sunlight is AM1.5G. The sphere is far smaller than the wavelength, and a value for a range is a mean over photon energy.", "The lowest plasmon is taken as the first energy at which ε₁ rises through zero with an ε₂ under 2, or under 5 if that zero is sharp. The strongest peak of energy loss can lie far higher. Over 8 eV ε₁ often grazes zero, so the plasmon can be many eV wide, and another zero could have counted. Its energy hasn't been tested against measurement."], "structure": {"cell": {"a": 10.07, "c": 3.269}, "sites": [["Ca", "4g", 0.1737, 0.6737, 0], ["Sc", "2a", 0, 0, 0], ["Rh", "2c", 0, 0.5, 0.5], ["Rh", "8j", 0.069, 0.2158, 0.5], ["Si", "4g", 0.375, 0.875, 0]], "relaxed_in": "r²SCAN", "starting_structure": "a calculated one from the Alexandria database"}, "values": {"unscreened_plasma_energy_of_free_electrons_eV": 3.6, "least_unscreened_plasma_energy_over_polarisations_eV": 2.83, "polarisation_of_plasmon_and_onset": "along c", "lowest_plasmon_eV": 12.46, "interband_onset_eV": null, "reflectance_percent": {"450 nm": 38, "550 nm": 47, "633 nm": 51, "650 nm": 52}, "permittivity_at_633_nm": {"ε1": -2.1, "ε2": 14}, "interband_ε2": {"0.5 eV": 77, "0.75 eV": 49, "1 eV": 28, "1.25 eV": 20, "1.5 eV": 18, "2 eV": 13, "3 eV": 8.3, "5 eV": 9.3}, "plasmonic_quality_−ε1/ε2_at_633_nm": 0.15, "colour_CIELAB": {"L*": 74, "a*": -1, "b*": 9, "C*": 9}, "sunlight_absorbed_by_an_opaque_piece_percent": 44, "daylight_through_a_10_nm_film_percent": 35, "width_of_hyperbolic_range_eV": 0.0, "absorption_of_a_small_sphere_in_water_um2_per_um3": {"400 to 700 nm": 23, "700 to 1350 nm": 6.5}, "mean_interband_ε2_from_800_to_2500_nm": 35}, "ground_state": {"method": "r²SCAN", "program": "dft", "energy_above_hull_meV_per_atom": 23, "magnetic_order": "none"}, "notes_on_the_results": {"notes": ["The free electrons' plasma energy is 3.60 eV (2.8 across c and 4.8 along c). The plasmon is given for light polarised along c, where the crystal conducts best. That polarisation's ε₁ first rises through zero at 2.82 eV, but with an ε₂ of 7.6 that is too damped to count as a plasmon. The lowest zero that is sharp, or has little loss, is the plasmon at 12.46 eV.", "Up to 8 eV, the mean ε₂ of the transitions between bands has a local peak of 9.8 at 4.4 eV. For light polarised along c, the ε₂ of the transitions between bands is already over 1 at 0.3 eV, the lowest energy that is looked at, so no onset is given. A clear window, in which it stays under 1 just above the plasmon, is looked for only where the plasmon lies under 5 eV.", "At 633 nm, depending on the polarisation, it reflects 52% across c and 49% along c, a contrast of 3 points.", "The absorption of a small sphere of it in water has no strong, clear peak between 0.5 and 5 eV, but rises to 50 μm² per μm³ by 5 eV. The sphere's plasmon needs ε₁ near −3.5 and a small ε₂.", "From 6.08 eV to 6.35 eV, ε₁ is negative for one polarisation and positive for another, and that is the widest of several such stretches. But to count as hyperbolic it has to be larger in size than ε₂ in both, and no such range is 0.05 eV wide. Within that stretch it comes nearest at 6.28 eV, where ε is −1.8 + 5.9i across c and 0.12 + 6.8i along c."]}, "run_times": {"this_property": ["r²SCAN single point with independent-particle optics (20 atoms, 162 k-points, 307 bands, k·p interpolation between the k-points): 6.1 min on 4 vCPUs (Intel Xeon)."]}}